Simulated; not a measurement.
{"material": "amorphous Si₇₇Sr₂₃ oxide", "nominal_atomic_percent": {"O": 63.9, "Si": 27.8, "Sr": 8.3}, "how_its_cells_were_made": "The learned potential PET-MAD-S 1.6 cooled 6 melts of about 101 atoms (starting temperature 4100 to 4500 K) at 90 to 98 K/ps, with its pressure corrected to DFT's, to 45% of their starting temperature, and then to 300 K in a few ps. VASP, in r²SCAN+rVV10 without spin, then relaxed each glass's atoms and volume at 0 K. Springs kept the hot anions from pairing. So fast a quench leaves more disorder than a real glass has, and the composition may really crystallise or unmix.", "cell": "Number 6 of 6. One cell's values scatter about the glass's.", "atoms_in_the_cell": {"O": 64, "Si": 28, "Sr": 8}, "structure": {"method": "A learned potential's quench, last relaxed in r²SCAN+rVV10 by our DFT code.", "cubic_cell_side_angstrom": 11.424, "positions_angstrom": {"O": [[1.3, 4.73, 6.75], [8.05, 9.65, 4.29], [1.32, 0.53, 4.8], [4.97, 11.11, 0.96], [2.74, 5.46, 1.59], [3.02, 7.27, 10.23], [7.15, 6.39, 7.08], [0.64, 1.64, 7.12], [6.77, 0.05, 2.89], [9.2, 10.53, 6.79], [5.24, 2.06, 2.22], [1.74, 2.9, 9.07], [5.34, 0.92, 7.03], [5.47, 8.05, 10.68], [4.36, 5.53, 5.88], [0.8, 6.8, 0.3], [11.02, 5.57, 4.99], [4.81, 5.64, 0.03], [5.26, 3.42, 7.74], [8.23, 7.75, 11.0], [3.08, 10.64, 3.41], [9.75, 8.0, 7.04], [10.51, 3.32, 8.48], [7.47, 5.34, 0.16], [10.03, 5.61, 11.35], [5.77, 10.5, 5.12], [0.6, 7.93, 9.28], [9.9, 9.49, 2.37], [1.31, 10.38, 9.74], [2.15, 5.02, 4.27], [10.09, 9.76, 9.59], [7.77, 0.74, 5.27], [7.09, 9.94, 10.44], [8.05, 4.01, 7.79], [3.42, 10.96, 6.04], [0.09, 11.2, 0.6], [8.63, 4.81, 4.08], [1.64, 7.78, 2.82], [5.35, 9.82, 7.71], [3.06, 3.52, 11.18], [8.69, 5.99, 9.25], [2.69, 2.9, 2.24], [4.56, 4.05, 3.76], [3.69, 1.64, 4.37], [6.37, 1.32, 9.33], [2.18, 1.04, 11.0], [3.96, 1.65, 9.29], [6.18, 5.36, 9.32], [11.33, 1.17, 9.69], [5.99, 3.3, 10.98], [0.68, 4.17, 0.86], [7.15, 1.19, 0.53], [0.25, 9.75, 7.39], [8.46, 2.61, 10.04], [8.8, 1.54, 7.57], [3.76, 7.78, 1.24], [10.62, 9.41, 4.88], [3.99, 6.67, 3.51], [10.7, 5.75, 2.42], [0.51, 3.06, 4.84], [9.29, 7.34, 3.94], [10.27, 1.1, 5.35], [6.8, 8.78, 1.51], [1.3, 5.5, 9.39]], "Si": [[2.28, 4.0, 1.13], [0.35, 2.27, 8.57], [0.9, 4.6, 5.22], [4.25, 7.15, 11.26], [7.14, 10.97, 4.38], [5.95, 0.72, 1.62], [10.37, 9.35, 6.5], [9.83, 5.81, 3.84], [6.87, 8.66, 11.39], [1.4, 6.84, 10.19], [4.97, 10.83, 6.55], [3.74, 5.34, 4.45], [2.92, 0.2, 4.63], [9.44, 8.93, 3.77], [2.76, 2.29, 10.17], [0.12, 9.48, 9.02], [2.83, 6.91, 2.34], [5.25, 1.95, 8.26], [7.01, 2.09, 10.61], [4.03, 2.63, 3.13], [0.37, 1.62, 5.52], [8.94, 2.85, 8.5], [8.64, 6.2, 10.88], [0.81, 0.2, 10.69], [7.44, 5.47, 8.29], [9.04, 0.63, 6.26], [6.1, 4.89, 10.87], [11.29, 5.6, 0.95]], "Sr": [[10.92, 5.97, 7.76], [4.7, 10.58, 10.02], [9.22, 10.51, 0.32], [7.76, 8.84, 8.22], [0.83, 10.0, 2.69], [3.33, 4.98, 7.99], [6.69, 4.56, 5.43], [4.96, 9.24, 2.89]]}}, "density": {"method": "The volume that VASP's r²SCAN+rVV10 gave after the learned potential's quench.", "known_error": "It was 4% from the measured density (root mean square) in 45 oxide glasses and dense films.", "g_per_cm3": 2.8}, "thermal_conductivity": {"method": "Calculated by the harmonic theory of Allen and Feldman, in r²SCAN+rVV10 without spin, by our plane-wave PAW DFT code. That relaxed the cell's atoms again at its volume, to 0.003 eV/Å, and found its force constants by perturbation theory, at 500 eV and Γ. They were interpolated to 4×4×4 wavevectors, with the long-ranged forces of the Born charges. A mode's diffusivity sums its couplings to the others by the heat flux, and we gave that sum's delta function a Gaussian's standard deviation of 1.4 meV, which is four spacings of the lower half of the modes. The modes have Bose–Einstein statistics, and the structure is frozen at every temperature. Anharmonicity, the long free paths of sound waves, any electrons' heat and a film's interfaces are left out.", "known_error": "It usually reads low, and it failed its check on films. For about 55 bulk oxide glasses at room temperature, it gave a median 0.8 of the measured value, and 0.65 to 1.1 for eight in ten. About a quarter of those were measured as diffusivities, which we multiplied by our own heat capacities. For 19 oxide and nitride films the median was 0.8 too, but that range was 0.5 to 1.6, and it predicted the changes between one laboratory's films no better than assuming none. In–Zn and In–Ga–Zn oxides read 0.45 to 0.75, and no oxide of Hf or Zr could be checked. Other temperatures are nearly unchecked, and the cold values can be much lower still, as Si₃N₄'s was at 100 K.", "cautions": ["Some of these results are doubtful; see the notes after them."], "at_300_k_w_per_m_k": 0.745, "along_x_y_and_z_at_300_k_w_per_m_k": [0.835, 0.65, 0.748], "by_temperature_w_per_m_k": {"100 K": 0.391, "150 K": 0.527, "200 K": 0.622, "250 K": 0.692, "300 K": 0.745, "400 K": 0.818, "500 K": 0.865, "600 K": 0.895}, "notes_on_the_results": {"cautions": ["In this cell, some interpolated modes away from Γ are imaginary, and are left out."]}}, "dielectric_response": {"method": "Perturbation theory in r²SCAN+rVV10 by our DFT code, on a shifted 2×2×2 mesh, with the ions' part from the harmonic modes at Γ. One soft mode can dominate that part in a cell.", "known_error": "These weren't themselves checked against measurements. In 356 oxide cells both constants were a median 2% above those of a method in VASP, whose static constant erred by about 25% against measured oxides. That one was 1.6 to 1.8 times too high for five of nine films with much La or Zr, and only 0.4 to 0.6 of the four highest measured constants, those of Nb₂O₅, SrTa₂O₆, LaLuO₃ and a bismuth borate.", "electronic_dielectric_constant": 2.36, "static_dielectric_constant": 5.7, "mean_born_charges_e": {"O": -1.67, "Si": 3.14, "Sr": 2.41}}, "run_times": ["r²SCAN+rVV10 relaxation, perturbation theory with a field and Allen–Feldman sums in our DFT code (100 atoms): 426 s on 16 vCPUs (AMD EPYC)."]}